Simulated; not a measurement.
{"formula": "Cr3GeN", "space_group": "Cmcm", "property": "altermagnetism and spin splitting", "method": {"name": "r²SCAN", "program": "dft", "known_error": "Its classing of a given order agreed with a second analysis for all 137 antiferromagnets in our tests, so it is as sure as the calculated order and structure."}, "notes": ["The remaining notes are on the crystal's structure and ground state.", "r²SCAN can give a metal moments that are too large, or that the real one lacks, and can choose the wrong order.", "r²SCAN puts the magnetic metals Cr, Fe and Co too low in energy beside many of their compounds, so this crystal's energy above the hull may be too high."], "values": {"is_altermagnet": false, "largest_spin_moment_within_a_sphere_μB": 2.48, "best_other_order_less_best_altermagnet_meV_per_magnetic_atom": -118}, "structure": {"cell": {"a": 2.964, "b": 10.514, "c": 7.896}, "sites": [["Cr", "4c", 0, 0.0331, 0.25], ["Cr", "8f", 0, 0.3712, 0.0456], ["Ge", "4c", 0, 0.7398, 0.25], ["N", "4a", 0, 0, 0]], "relaxed_in": "r²SCAN", "starting_structure": "a calculated one from the Open Quantum Materials Database"}, "ground_state": {"method": "r²SCAN", "program": "dft", "energy_above_hull_meV_per_atom": 17, "magnetic_order": "antiferromagnetic"}, "notes_on_the_results": {"notes": ["In the calculated order, spins are opposed in all of the Cr1–Cr2 pairs at 2.77 Å and in none of the Cr2–Cr2 pairs at 2.80 Å. An element's sites are numbered as they come in the structure. The real crystal's pattern can be another.", "It isn't an altermagnet, since a translation takes one spin's atoms to the other's, which makes the two spins' bands the same at every k-point. Of the orders that were searched, the best altermagnet lies 118 meV per Cr higher. That compares the best order of each sort on the structure and k-points of the search's rougher runs, and so leaves out what each gains by relaxing."]}}